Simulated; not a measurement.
{"formula": "Mg5InAl2", "space_group": "I4/mcm", "property": "orbital make-up of the electronic states", "method": {"name": "r²SCAN, with Löwdin's projections of the states", "program": "our DFT code", "known_error": "In our tests on 61 crystals, our DFT code and VASP agreed within 0.05 eV on a centre and 1 point on a share nine times in ten, but another choice of orbitals often changes a share by 10 to 60% of itself, and typically moves a centre by 0.1 eV, or by 0.3 for an early metal's d and 0.7 for a metal's p."}, "notes": ["Our DFT code projects the states on free atoms' orbitals, made orthogonal by Löwdin's method, and our own script averages over energy, so counts and shares are approximate.", "A shell's centre is the mean energy of the middle 80% of its filled states, over all its element's atoms, and its marks are the means around their 10% and 90% points. Its count includes its share of the bonds, so a formally empty shell has one too.", "Energies are from the Fermi level, and states are counted down to −17 eV. A shell may have gaps between its marks, so its centre is a mean and needn't be a level. Weight in a distant band can pull a mark far out, and the centre too.", "Densities of states are of both spins, and are converged to about 5%, except beside narrow peaks and in dips. Those at the Fermi level are averaged over about 0.1 eV, so beside a steep edge they take in its tail.", "The rest of the states lies in shells that aren't named, such as most elements' outer s, or in no orbital, as between the atoms. Most metals' empty p shells aren't projected on, so their neighbours' counts and shares take in part of that weight.", "These states are calculated without spin–orbit coupling, which would split In 5p."], "values": {"filled_shells": {"In 5s": {"electrons_per_atom": 1.7, "centre_eV": -5.74, "lower_mark_eV": -7.4, "upper_mark_eV": -2.1}, "In 5p": {"electrons_per_atom": 3.5, "centre_eV": -2.38, "lower_mark_eV": -4.8, "upper_mark_eV": -0.5}, "Al 3p": {"electrons_per_atom": 3.2, "centre_eV": -2.67, "lower_mark_eV": -5.9, "upper_mark_eV": -0.5}}, "states_at_the_fermi_level_per_eV_per_atom": 0.37, "mean_states_per_eV_per_atom_in_ranges_from_the_fermi_level": {"−1.5 to 0 eV": 0.38, "−0.3 to 0 eV": 0.39, "0 to 0.3 eV": 0.37, "0 to 1.5 eV": 0.4}, "shares_at_the_fermi_level_percent": {"Al 3p": 42, "In 5p": 19, "In 5s": 2, "the rest": 37}, "states_at_the_fermi_level_per_eV_per_atom_of_its_element": {"In 5s": 0.061, "In 5p": 0.57, "Al 3p": 0.63}}, "structure": {"cell": {"a": 7.209, "c": 13.446}, "sites": [["Mg", "4c", 0, 0, 0], ["Mg", "16l", 0.1629, 0.6629, 0.1502], ["In", "4a", 0, 0, 0.25], ["Al", "8h", 0.3718, 0.8718, 0]], "relaxed_in": "r²SCAN", "starting_structure": "a calculated one from the Alexandria database"}, "ground_state": {"method": "r²SCAN", "program": "our DFT code", "energy_above_hull_meV_per_atom": 83, "magnetic_order": "none"}, "notes_on_the_results": {"notes": ["Within 1.5 eV of the Fermi level the density of states, per eV and atom and averaged over about 0.1 eV, is highest (0.48) at +0.50 eV. Within 1.5 eV of the Fermi level it is lowest (0.30) at −1.45 eV."]}, "run_times": {"this_property": ["Our DFT code, r²SCAN single point with density of states (16 atoms, 6×6×6 k-mesh, 11×11×11 k-mesh for the density of states): 15 s on 16 vCPUs (AMD EPYC)."]}}